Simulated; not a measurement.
{"formula": "NiRh", "space_group": "C2", "property": "orbital make-up of the electronic states", "method": {"name": "r²SCAN, with Löwdin's projections of the states", "program": "our DFT code", "known_error": "In our tests on 61 crystals, our DFT code and VASP agreed within 0.05 eV on a centre and 1 point on a share nine times in ten, but another choice of orbitals often changes a share by 10 to 60% of itself, and typically moves a centre by 0.1 eV, or by 0.3 for an early metal's d and 0.7 for a metal's p."}, "notes": ["Our DFT code projects the states on free atoms' orbitals, made orthogonal by Löwdin's method, and our own script averages over energy, so counts and shares are approximate.", "A shell's centre is the mean energy of the middle 80% of its filled states, over all its element's atoms, and its marks are the means around their 10% and 90% points. Its count includes its share of the bonds, so a formally empty shell has one too.", "Energies are from the Fermi level, and states are counted down to −12 eV. A shell may have gaps between its marks, so its centre is a mean and needn't be a level. Weight in a distant band can pull a mark far out, and the centre too.", "Densities of states are of both spins, and are converged to about 5%, except beside narrow peaks and in dips. Those at the Fermi level are averaged over about 0.1 eV, so beside a steep edge they take in its tail.", "The rest of the states lies in shells that aren't named, such as most elements' outer s, or in no orbital, as between the atoms. Most metals' empty p shells aren't projected on, so their neighbours' counts and shares take in part of that weight.", "The remaining notes are on the crystal's structure and ground state.", "r²SCAN can give a metal moments that are too large, or that the real one lacks, and can choose the wrong order."], "caution": "The crystal's structure or ground state is in some doubt; see the notes after the results.", "values": {"filled_shells": {"Ni 3d": {"electrons_per_atom": 8.7, "centre_eV": -2.17, "lower_mark_eV": -4.3, "upper_mark_eV": -0.6}, "Rh 4d": {"electrons_per_atom": 8.3, "centre_eV": -3.07, "lower_mark_eV": -5.3, "upper_mark_eV": -0.6}}, "states_at_the_fermi_level_per_eV_per_atom": 1.04, "mean_states_per_eV_per_atom_in_ranges_from_the_fermi_level": {"−1.5 to 0 eV": 1.68, "−0.3 to 0 eV": 1.25, "0 to 0.3 eV": 0.96, "0 to 1.5 eV": 0.82}, "shares_at_the_fermi_level_percent": {"Rh 4d": 52, "Ni 3d": 42, "the rest": 6}, "states_at_the_fermi_level_per_eV_per_atom_of_its_element": {"Ni 3d": 0.86, "Rh 4d": 1.09}}, "structure": {"cell": {"a": 4.495, "b": 7.789, "c": 4.5, "beta": 109}, "sites": [["Ni", "2a", 0, 0, 0], ["Ni", "2a", 0, 0.3343, 0], ["Ni", "2b", 0, 0.4982, 0.5], ["Rh", "2a", 0, 0.6605, 0], ["Rh", "2b", 0, 0.1678, 0.5], ["Rh", "2b", 0, 0.8357, 0.5]], "relaxed_in": "r²SCAN", "starting_structure": "a calculated one from the Alexandria database"}, "ground_state": {"method": "r²SCAN", "program": "our DFT code", "energy_above_hull_meV_per_atom": 27, "magnetic_order": "ferromagnetic"}, "notes_on_the_results": {"notes": ["Within 1.5 eV of the Fermi level the density of states, per eV and atom and averaged over about 0.1 eV, is highest (2.25) at the lower end of that range. Within 1.5 eV of the Fermi level it is lowest (0.29) at the upper end of that range.", "The remaining notes are on the crystal's structure and ground state.", "The ground state leaves out spin–orbit coupling, which is strong on Rh, and can change or remove the moments, and with them the order and any gap."]}, "run_times": {"this_property": ["Our DFT code, r²SCAN single point with density of states (6 atoms, 800 k-points, 5,184-point k-mesh for the density of states, spin-polarised): 3.2 min on 16 vCPUs (Intel Xeon)."]}}